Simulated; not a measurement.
{"formula": "Mn3Fe", "space_group": "Cmcm", "property": "orbital make-up of the electronic states", "method": {"name": "r²SCAN, with Löwdin's projections of the states", "program": "our DFT code", "known_error": "In our tests on 61 crystals, our DFT code and VASP agreed within 0.05 eV on a centre and 1 point on a share nine times in ten, but another choice of orbitals often changes a share by 10 to 60% of itself, and typically moves a centre by 0.1 eV, or by 0.3 for an early metal's d and 0.7 for a metal's p."}, "notes": ["Our DFT code projects the states on free atoms' orbitals, made orthogonal by Löwdin's method, and our own script averages over energy, so counts and shares are approximate.", "A shell's centre is the mean energy of the middle 80% of its filled states, over all its element's atoms, and its marks are the means around their 10% and 90% points. Its count includes its share of the bonds, so a formally empty shell has one too.", "Energies are from the Fermi level, and states are counted down to −12 eV. A shell may have gaps between its marks, so its centre is a mean and needn't be a level. Weight in a distant band can pull a mark far out, and the centre too.", "Densities of states are of both spins, and are converged to about 5%, except beside narrow peaks and in dips. Those at the Fermi level are averaged over about 0.1 eV, so beside a steep edge they take in its tail.", "The rest of the states lies in shells that aren't named, such as most elements' outer s, or in no orbital, as between the atoms. Most metals' empty p shells aren't projected on, so their neighbours' counts and shares take in part of that weight.", "The remaining notes are on the crystal's structure and ground state.", "r²SCAN puts the magnetic metals Cr, Fe and Co too low in energy beside many of their compounds, so one that has been made can seem unstable, most of all where that element is among its competing phases.", "A non-collinear magnetic order, of which none was calculated, may be lower.", "r²SCAN can give a metal moments that are too large, or that the real one lacks, and can choose the wrong order.", "r²SCAN's large moments on Mn made several metals' volumes over 5% too large in our tests."], "values": {"filled_shells": {"Mn 3d": {"electrons_per_atom": 5.7, "centre_eV": -2.87, "lower_mark_eV": -4.4, "upper_mark_eV": -0.8}, "Fe 3d": {"electrons_per_atom": 6.9, "centre_eV": -1.94, "lower_mark_eV": -4.0, "upper_mark_eV": -0.4}}, "states_at_the_fermi_level_per_eV_per_atom": 0.63, "mean_states_per_eV_per_atom_in_ranges_from_the_fermi_level": {"−1.5 to 0 eV": 1.17, "−0.3 to 0 eV": 1.02, "0 to 0.3 eV": 0.59, "0 to 1.5 eV": 0.9}, "shares_at_the_fermi_level_percent": {"Mn 3d": 46, "Fe 3d": 33, "the rest": 22}, "states_at_the_fermi_level_per_eV_per_atom_of_its_element": {"Mn 3d": 0.38, "Fe 3d": 0.81}}, "structure": {"cell": {"a": 5.525, "b": 8.753, "c": 4.334}, "sites": [["Mn", "4c", 0, 0.1577, 0.25], ["Mn", "8g", 0.2475, 0.8999, 0.25], ["Fe", "4c", 0, 0.6404, 0.25]], "relaxed_in": "r²SCAN", "starting_structure": "a calculated one from the Open Quantum Materials Database"}, "ground_state": {"method": "r²SCAN", "program": "our DFT code", "energy_above_hull_meV_per_atom": 84, "magnetic_order": "ferrimagnetic"}, "notes_on_the_results": {"notes": ["Within 1.5 eV of the Fermi level the density of states, per eV and atom and averaged over about 0.1 eV, is highest (1.46) at −0.65 eV. Within 1.5 eV of the Fermi level it is lowest (0.57) at +0.10 eV.", "The remaining notes are on the crystal's structure and ground state.", "The crystal's relaxation began in space group P6_3/mmc with 8 atoms in the primitive cell, and didn't keep that symmetry.", "Another structure of this formula, one built by analogy with a form of FeNi₃, in space group P4/mmm, lies 34 meV per atom below the crystal."]}, "run_times": {"this_property": ["Our DFT code, r²SCAN single point with density of states (8 atoms, 8×8×8 k-mesh, 2,940-point k-mesh for the density of states, spin-polarised): 52 s on 16 vCPUs (AMD EPYC)."]}}